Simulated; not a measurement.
{"formula": "PtAs2", "space_group": "Pa-3", "property": "point defect", "of": {"defect": "interstitial H"}, "method": {"name": "r²SCAN supercell at one k-point, searched from several starting structures in PBEsol, corrected for its size, and set against HSE06's band edges", "program": "VASP 6.6.1, with our DFT code for the band edges and the permittivity, and pydefect 0.10.1 for the correction", "known_error": "Hydrogen's levels were 0.07 eV from measured ones on average in eight semiconductors; formation energies were 0.5 eV off for Schottky and Frenkel pairs, nearly all in halides, and a like calculation of neutral oxygen vacancies was 0.8 eV off."}, "notes": ["Charges from +1 to −1 were calculated, in a supercell of 48 atoms whose images lie 10.4 Å apart. There, at one mean-value k-point, away from Γ, VASP relaxed ten defect structures with PBEsol, and then, with r²SCAN, the best at each charge that the defect held. A relaxation stops, often at its first step in the second functional, once it is predicted to gain under 4 meV more in the first or 8 meV in the second, and that gain is counted. One that runs out of steps may have up to 50 meV left. The size correction (after Kumagai and Oba) uses a static permittivity of 27.", "This method can miss carriers that trap themselves on low-spin Co in its oxides, so it may miss one on Pt here, and a shallow level may in truth be deep.", "H₂ is taken as no richer than at 1000 K and 1 bar, and all else is at 0 K.", "Only the nearest neighbours are listed, so longer bonds may be left out."], "caution": "The crystal's structure or ground state is in some doubt; see the notes after the results.", "values": {"host_band_gap_eV": 0.61, "stable_charges": [1, 0], "transition_levels": [{"charges": "+1/0", "above_valence_band_eV": 0.61, "below_conduction_band_eV": 0.0, "kind": "shallow donor"}], "formation_energy_with_fermi_level_at_valence_band_top_eV": {"+1": 1.64, "0": 2.25, "-1": 3.0}, "formation_energy_with_fermi_level_in_mid_gap_eV": 1.94, "growth_for_these_energies": {"favours_the_defect": "most", "chemical_potentials_from_elements_at_0_K_eV": {"H": -0.71}, "in_equilibrium_with": ["H₂ gas at 1000 K and 1 bar"]}}, "structure": {"cell": {"a": 6.009}, "sites": [["Pt", "4a", 0, 0, 0], ["As", "8c", 0.384, 0.384, 0.384]], "relaxed_in": "r²SCAN", "starting_structure": "a measured one from the Crystallography Open Database"}, "ground_state": {"method": "r²SCAN", "program": "our DFT code", "energy_above_hull_meV_per_atom": 0, "magnetic_order": "none"}, "notes_on_the_results": {"notes": ["Aligned by the mean electrostatic potential, HSE06's valence-band top lies 0.13 eV below r²SCAN's, and its conduction-band bottom 0.13 eV above r²SCAN's, whose gap is 0.35 eV with the supercell's settings. These values leave out spin–orbit coupling, which widens the ground state's gap by 0.02 eV. Unless it is said below, a deep level stays put while those edges move, so its depth changes by that edge's shift.", "The level (+1/0) is shallow: no deeper state of its electron was found by a search that began in PBEsol, and a hydrogen-like model with a calculated band mass of 0.18 free-electron masses binds it by under 0.01 eV. No negative state was found to be stable in the gap (though the crossing (+1/−1) lies only 0.07 eV inside the conduction band).", "At a charge of +1, it has 1 Pt at 1.62 Å and 1 As at 1.88 Å.", "At a charge of −1 it or the atoms near it can rearrange, but the best such structure that was found misses being stable by 0.14 eV where it comes nearest: it has 1 As at 1.56 Å.", "The remaining notes are on the crystal's structure and ground state.", "In r²SCAN, a gap as narrow as this crystal's is often half the real one, or less."]}, "run_times": {"this_property": ["Our DFT code, r²SCAN single point (12 atoms, 54 k-points): 7 s on 4 vCPUs (AMD EPYC).", "Our DFT code, HSE06 single point with band energies (12 atoms, 5×5×5 k-mesh, bands at 3 k-points): 2.0 min on 16 vCPUs (AMD EPYC).", "Our DFT code, r²SCAN single point with band energies (12 atoms, 5×5×5 k-mesh, bands at 4 k-points): 7 s on 4 vCPUs (AMD EPYC).", "Our DFT code, r²SCAN DFPT Γ-point phonons, permittivity and Born charges with their ground state (12 atoms, 5×5×5 k-mesh, further k-points of its own for the field's response): 61 s on 16 vCPUs (Intel Xeon).", "pydefect, finite-size charge corrections, 10 runs: 2 s each on 4 vCPUs (AMD EPYC), summing to 20 s.", "Its runs, timed or not, include those on the perfect crystal, and any on an element, but not those behind its hull of competing phases."]}}